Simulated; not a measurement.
{"formula": "Mg6Bi2PN", "space_group": "Fm-3m", "property": "Seebeck coefficient against doping and temperature", "of": {"carriers": "holes"}, "method": {"name": "Boltzmann equation at a constant relaxation time, on r²SCAN's bands with spin–orbit coupling", "program": "The DFT code and BoltzTraP2 26.3.1", "known_error": "In our tests on 18 doped crystals with gaps under 1 eV in r²SCAN, it missed 76 measured coefficients by 24 μV/K in the median, and nine in ten by under 100."}, "notes": ["BoltzTraP2 interpolated the bands from 61 k-points that symmetry leaves distinct, and misses further points near the edges by about 1 meV.", "The undoped values hang on the gap, and the coefficient above all on the assumption that electrons and holes have the same relaxation time. At 300 and 600 K they hold only for a perfect crystal, since a real one's defects can outnumber so few carriers. At 300 K the coefficient can be tens of μV/K off, since the sums count no state over 18 kT from the Fermi level.", "Each mass is that of one parabolic band with as many holes and the same conductivity or Seebeck coefficient. Those are of the holes alone, and count the undoped crystal's own among them.", "While one sign of carrier conducts, the coefficient depends on how the relaxation time changes with energy, and not on its length. The second set of values has scattering in proportion to the density of states, which in doped crystals missed measurements by more, nearly always falling short, and sometimes had the wrong sign.", "Doping only moves the Fermi level in the static crystal's bands, which is crude at 10²¹ per cm³. Phonon drag and polarons are left out, and whether the crystal can be so doped or so heated isn't calculated.", "The remaining notes are on the crystal's structure and ground state.", "The ground state's two gaps alone don't show whether spin–orbit coupling has inverted the bands.", "Without spin–orbit coupling, the gap in r²SCAN of a compound of Pb, Bi or Po can be far wider than the real one, as it is in PbTe and Bi₂Te₃.", "With spin–orbit coupling a gap in r²SCAN is usually too narrow, unless the bands are inverted, so it needn't be nearer the real one than the gap without."], "caution": "Some of these results are doubtful; see the notes after them.", "values": {"net_doping_per_cm3": [1e+18, 1e+19, 1e+20, 1e+21], "seebeck_coefficient_microvolt_per_K": {"300 K": [379, 192, 64, 41], "600 K": [472, 289, 128, 76], "900 K": [67, 342, 192, 104]}, "seebeck_coefficient_with_scattering_by_density_of_states_microvolt_per_K": {"300 K": [316, 134, 19, -2], "600 K": [383, 216, 56, -14], "900 K": [-48, 243, 97, -10]}, "conductivity_over_relaxation_time_1e18_per_ohm_m_s": {"300 K": [0.12, 1.1, 8.1, 41], "600 K": [0.094, 0.9, 7.2, 39], "900 K": [0.21, 0.73, 6.1, 36]}, "undoped_seebeck_coefficient_microvolt_per_K": {"300 K": -199, "600 K": -117, "900 K": -131}, "undoped_seebeck_coefficient_with_scattering_by_density_of_states_microvolt_per_K": {"300 K": -810, "600 K": -300, "900 K": -172}, "undoped_conductivity_over_relaxation_time_1e18_per_ohm_m_s": {"300 K": 1.9e-05, "600 K": 0.016, "900 K": 0.21}, "undoped_carriers_of_each_sign_per_cm3": {"300 K": 63000000000000.0, "600 K": 7.3e+16, "900 K": 1.1e+18}, "fermi_level_below_the_valence_band_top_eV": {"300 K": [-0.05, 0.02, 0.15, 0.43], "600 K": [-0.16, -0.04, 0.12, 0.41], "900 K": [-0.27, -0.13, 0.07, 0.37]}, "conductivity_mass_in_electron_masses": {"300 K": [0.23, 0.25, 0.35, 0.68], "600 K": [0.3, 0.31, 0.39, 0.72], "900 K": [0.39, 0.4, 0.46, 0.79]}, "seebeck_mass_in_electron_masses": {"300 K": [0.41, 0.42, 0.47, 1.4], "600 K": [0.46, 0.47, 0.53, 1.3], "900 K": [0.56, 0.57, 0.64, 1.3]}, "highest_power_factor_over_relaxation_time_1e10_W_per_m_K2_s": {"300 K": 6.8, "600 K": 23, "900 K": 39}, "doping_at_that_power_factor_per_cm3": {"300 K": 1e+21, "600 K": 1e+21, "900 K": 1e+21}, "seebeck_coefficient_at_that_power_factor_microvolt_per_K": {"300 K": 41, "600 K": 76, "900 K": 104}, "with_a_coefficient_of_at_least_100_microvolt_per_K": {"highest_power_factor_over_relaxation_time_1e10_W_per_m_K2_s": {"300 K": 4.5, "600 K": 12}, "doping_at_that_power_factor_per_cm3": {"300 K": 2e+19, "600 K": 9e+19}, "seebeck_coefficient_at_that_power_factor_microvolt_per_K": {"300 K": 147, "600 K": 132}}, "gap_of_these_bands_eV": 0.55}, "structure": {"cell": {"a": 9.273}, "sites": [["Mg", "24e", 0.27, 0, 0], ["Bi", "8c", 0.25, 0.25, 0.25], ["P", "4a", 0, 0, 0], ["N", "4b", 0.5, 0.5, 0.5]], "relaxed_in": "r²SCAN", "starting_structure": "a calculated one from the Materials Project"}, "ground_state": {"method": "r²SCAN", "program": "dft", "energy_above_hull_meV_per_atom": 35, "magnetic_order": "none"}, "notes_on_the_results": {"notes": ["The undoped crystal's own electrons and holes change the coefficient by 10 μV/K or more up to 10¹⁸ per cm³ at 600 K and up to 10¹⁹ at 900 K, and the second set's often at heavier doping and lower temperature too. Those values hang on the gap, and on giving electrons and holes the same relaxation time. r²SCAN usually makes a gap too narrow. HSE06 gives these bands a gap of 0.61 eV.", "The bands have a gap of 0.55 eV, against a gap of 0.92 eV without spin–orbit coupling.", "Within 0.3 eV of their top, the valence bands have maxima at Γ (one valley, shared by 2 bands).", "The highest power factor is sought among the dopings of 10¹⁷ to 10²¹ per cm³ that give the coefficient the carriers' own sign, and leave the Fermi level within 0.5 eV of the gap. At 300, 600 and 900 K it is still rising at one of those limits. At 300 and 600 K its coefficient is under 100 μV/K in size, so the carriers' own conduction of heat would leave a poor thermoelectric."]}, "run_times": {"this_property": ["r²SCAN+SOC single point with band energies, 4 runs (10 atoms, 5×5×5 k-mesh): from 6 s (bands at 16 k-points) to 10 s (bands at 34 k-points) on 16 vCPUs (Intel Xeon), summing to 33 s.", "BoltzTraP2, band interpolation and Boltzmann transport (10 atoms, 6 bands, 61 irreducible k-points): 4 s on 4 vCPUs (AMD EPYC).", "BoltzTraP2, band interpolation and search for valleys (10 atoms, 6 bands, 61 irreducible k-points): 5 s on 4 vCPUs (AMD EPYC).", "Together these used 9.4 vCPU-minutes."]}}